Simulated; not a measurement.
{"formula": "LaYCo2", "space_group": "Amm2", "property": "Bader charges", "method": {"name": "r²SCAN, with Bader's analysis of the density", "program": "our DFT code", "known_error": "In our tests on over 100 crystals, our DFT code's and VASP's mean charges of an element differed by 0.01 e in the median, and by about 0.3 e at most, in perchlorates, where our DFT code's match a calculation with all the electrons."}, "notes": ["A Bader charge is not an oxidation state: in a salt it's usually smaller, and in an alloy it also counts how the atoms share the space.", "Our own script averages the atoms' charges, and gives any maximum of the density on a bond between two like atoms of a non-metal or metalloid to those atoms.", "Electrons between the atoms, as in an electride, count as an atom's unless the density has a maximum there.", "The remaining notes are on the crystal's structure and ground state.", "r²SCAN puts the magnetic metals Cr, Fe and Co too low in energy beside many of their compounds, so one that has been made can seem unstable, most of all where that element is among its competing phases.", "r²SCAN can give a metal moments that are too large, or that the real one lacks, and can choose the wrong order."], "caution": "The crystal's structure or ground state is in some doubt; see the notes after the results.", "structure": {"cell": {"a": 3.932, "b": 4.132, "c": 11.305}, "sites": [["La", "2a", 0, 0, 0], ["Y", "2b", 0.5, 0, 0.2769], ["Co", "2a", 0, 0, 0.7012], ["Co", "2b", 0.5, 0, 0.604]], "relaxed_in": "r²SCAN", "starting_structure": "a calculated one from the Alexandria database"}, "values": {"mean_charges_e": {"La": 1.16, "Y": 1.43, "Co": -1.3}, "mean_basin_volumes_Å3": {"La": 25.7, "Y": 18.9, "Co": 23.6}}, "ground_state": {"method": "r²SCAN", "program": "our DFT code", "energy_above_hull_meV_per_atom": 90, "magnetic_order": "antiferromagnetic"}, "notes_on_the_results": {"notes": ["The remaining notes are on the crystal's structure and ground state.", "In its magnetic order, a distortion strains the crystal by up to 0.6% and shifts atoms by up to 0.03 Å, which is averaged out in the structure that is given."]}, "run_times": {"this_property": ["Our DFT code, r²SCAN single point with Bader charges (8 atoms, 480 k-points, spin-polarised): 45 s on 16 vCPUs (AMD EPYC)."]}}